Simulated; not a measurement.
{"step": "Rh(hfac)(CO)2* + H* → Rh(CO)2* + Hhfac*", "abbreviations": {"Hhfac": "hexafluoroacetylacetone (enol), C5H2O2F6", "hfac": "hexafluoroacetylacetonate, C5HO2F6"}, "face": "Rh(211)", "about": "Part of a network of reactions for the thermal atomic layer deposition of Rh on itself. The slab was cut from the crystal at rev-vdW-DF2's lattice (a = 3.811 Å), and is 8.4 Å thick, with its lowest 50% of atoms held. It has (111) terraces three atoms wide, between (100) steps. In rev-vdW-DF2's tests of this slab with Cl, CO and an adatom, a finer k-mesh than the energies' moved an energy of adsorption by up to 0.02 eV (1.3%), a wider cell (where the site was the same) by 0.006 eV (0.4%), and more held layers by 0.03 eV (1.7%), where the percentages are of those energies' mean size. The clean slab has no moment in rev-vdW-DF2, but r²SCAN+rVV10 has a magnetic state that is 2 meV an atom lower, which isn't used.", "method": "Plane-wave PAW DFT in our DFT code. rev-vdW-DF2 made the structures and vibrations, from starts that learned potentials proposed, and r²SCAN+rVV10, optB88-vdW and RPBE are single points on those structures. optB88-vdW is close kin to rev-vdW-DF2, so their agreement shows little, and RPBE has no dispersion, so it binds large fragments too weakly. A star marks what is adsorbed. Each fragment is alone in its cell on a clean face, where a film that grows is crowded and rough. Energies are electronic, with no zero-point energy unless they say so. The slab is Rh120, with its lowest 60 atoms held, in a cell of 1.78 nm² by 25 Å, with a dipole correction. Its k-mesh is 2×2 shifted for structures and 2×2 shifted for energies, which are extrapolated from a Gaussian smearing of 0.2 eV. Each energy had a search for lower electronic states. rev-vdW-DF2's also tested for a magnet, and the other methods have spin only where it found one. Wavenumbers are with the slab held still, so by the reduced mass the stretch of a bond to one of its atoms is too low, by up to about half where that atom is much the lighter. Reactants and products are each at their lowest found, and apart, from runs that aren't among those timed here. For a metal complex that any cycle doses, a whole silane, H2, O2, O3 and N2O, that is only among the forms in which it lands from the gas. Atoms count as bonded within 1.22 times the sum of their covalent radii plus 0.1 Å, and hollows of different stacking aren't told apart.", "search": "The learned potential PET-MAD began 64 scans, and refined the lowest. Another learned potential climbed from 32 copies of the lowest tops. DFT tried 1 of the lowest paths, and a lower one may exist. Moves between sites and conformers are taken to be faster than the step. One calculator jumped between all these structures, which is the likely cause of any warning on its trajectory's energy.", "known_errors": ["Against 15 barriers of small molecules on Ru, Rh, Ir and NiAl, derived from measurements (three are those of functionals that match molecular beams, one of them RPBE), the mean absolute error was 0.41 eV (46% of the mean size) in rev-vdW-DF2, 0.50 (55%) in r²SCAN+rVV10, 0.35 (39%) in optB88-vdW and 0.16 (18%) in RPBE. On average rev-vdW-DF2 put the 7 from the gas 0.56 eV (77%) too low, the 5 splittings on the surface 0.29 eV (31%) too low and the 3 recombinations 0.28 eV (22%) too high. In rev-vdW-DF2, 29 differences between them of over 0.2 eV (0.87 on average) were 58% off, and 86% had the right sign. So rev-vdW-DF2 missed our pass mark (0.2 eV and 25%, with differences under 50% off and 85% right in sign). RPBE met it. Trends between faces are barely tested. No measured case had a halogen, a precursor or a large ligand, or was on Mo or a silicide.", "In all 26 whole reactions that were checked against tabulated enthalpies (of metal halides, carbonyls and RuO₄), all four methods put the way from the gaseous precursor to the film too far uphill, by a mean 1.6 to 1.9 eV a molecule (47% to 57% of the mean size). Their spread doesn't show this error, and how it's shared among the steps is unknown.", "A random 162 steps were searched again on PET-MAD alone, about three times as hard and from another seed. In rev-vdW-DF2 its top was over 0.1 eV lower (about 14% of a typical barrier) in 24, and that much higher in 11. Only 10 of the lower ones were converged saddles that lead to the products, and those were at most 0.5 eV lower.", "As a test of the program alone, VASP made r²SCAN+rVV10 single points on the same structures for 1099 steps of smaller fragments without spin. Its barriers differed from our DFT code's by a mean 0.004 eV (0.6% of their mean size), and by at most 0.03."], "outcome": "On the lowest proposed path DFT couldn't converge this step's saddle, so the barrier is only an estimate, which may be too high or too low. The top is no stationary point: DFT relaxed it with its reacting coordinates held where PET-MAD's path was highest, and with springs on any other bond within the adsorbate that was about to part. ", "reaction_energy_eV": {"rev-vdW-DF2": -0.19, "r²SCAN+rVV10": -0.21, "optB88-vdW": -0.07, "RPBE": -0.18, "range": "0.14 eV, 86% of their mean size (0.14 eV without RPBE)", "signs": "agree"}, "in_rev-vdW-DF2": {"apart": {"Rh(hfac)(CO)2*": "Rh to 5 Rh; C to 1 Rh (×4); O to 1 Rh", "H*": "H to 2 Rh", "Rh(CO)2*": "Rh to 5 Rh; C to 2 Rh; C to 1 Rh", "Hhfac*": "O to 1 Rh; C to 1 Rh (×3)"}, "at_the_top": {"bonds_to_the_slab_Å": {"Rh1–Rh(s)": [2.67, 2.69, 2.71, 2.74, 2.75], "C2–Rh(s)": [1.97], "C4–Rh(s)": [1.97], "O6–Rh(s)": [2.06], "C7–Rh(s)": [2.16], "C8–Rh(s)": [2.23, 2.38], "C10–Rh(s)": [2.18], "H20–Rh(s)": [1.75]}, "own_bonds_Å": {"Rh1–C2": 2.02, "C2–O3": 1.18, "Rh1–C4": 2.03, "C4–O5": 1.18, "O6–C7": 1.32, "C7–C8": 1.47, "C8–C10": 1.49, "C10–O11": 1.29, "C10–C12": 1.54, "C12–F13": 1.34, "C12–F14": 1.38, "C12–F15": 1.35, "C7–C16": 1.53, "C16–F17": 1.35, "C16–F18": 1.36, "C16–F19": 1.35}, "bader_charge_e": -1.01, "bader_charges_e": {"Rh1": 0.27, "C2": 0.83, "O3": -1.06, "C4": 0.84, "O5": -1.05, "O6": -0.97, "C7": 0.63, "C8": -0.16, "C10": 0.74, "O11": -1.01, "C12": 1.72, "F13": -0.61, "F14": -0.63, "F15": -0.64, "C16": 1.75, "F17": -0.64, "F18": -0.63, "F19": -0.61}, "work_function_eV": {"clean": 5.14, "with_it": 5.83}, "d_band_centre_of_the_bonded_atoms_when_clean_eV": -1.74, "largest_move_of_a_slab_atom_Å": 0.11, "wavenumbers_cm-1": "788i 38 40 46 48 56 60 61 64 69 90 116 138 150 170 188 188 198 217 222 289 296 318 338 343 352 362 363 367 375 388 423 445 457 481 500 541 555 591 601 671 703 749 790 854 906 956 1027 1043 1075 1092 1109 1167 1204 1238 1310 1384 1810 1829 3042", "structure_Å": "Rh1 0.00 0.00 0.91; C2 -0.76 -1.71 1.69; O3 -0.48 -2.25 2.70; C4 -1.35 1.30 1.69; O5 -1.29 1.90 2.69; O6 1.29 3.53 1.35; C7 2.39 4.12 1.79; C8 3.65 3.37 1.90; H9 4.50 3.88 2.35; C10 3.60 1.90 2.18; O11 2.54 1.20 2.35; C12 4.83 1.33 2.91; F13 4.65 1.36 4.24; F14 5.02 0.01 2.56; F15 5.98 1.98 2.64; C16 2.12 5.20 2.85; F17 1.11 6.02 2.48; F18 3.22 5.97 3.07; F19 1.78 4.62 4.02; H20 1.90 0.73 1.08; Rh(s) -0.28 1.35 -1.43; Rh(s) 0.28 -1.31 -1.43; Rh(s) 2.14 0.45 -0.63; Rh(s) -2.46 0.94 0.10; Rh(s) -1.90 -1.80 0.09; Rh(s) 1.58 3.12 -0.66; Rh(s) 3.45 4.86 0.06; Rh(s) 4.07 2.17 0.06"}}, "notes": ["Whatever has over nine atoms other than H is in a wider cell than the rest. Each energy is taken against its own cell's clean slab."], "run_times": ["a search for a fragment's poses with the learned potential PET-MAD (139 atoms): 3,197 s on 16 vCPUs (Intel Xeon).", "a search for a step's saddles with the learned potential PET-MAD (140 atoms): 9,478 s on 16 vCPUs (AMD EPYC).", "rev-vdW-DF2 search for a saddle and its ends in our DFT code, with the learned potential PET-MAD choosing the steps (140 atoms): 29,024 s on 16 vCPUs (Intel Xeon).", "rev-vdW-DF2 relaxation of a slab in our DFT code (120 atoms): 124 s on 16 vCPUs (AMD EPYC).", "rev-vdW-DF2 single point on a slab in our DFT code, with a search for lower electronic states, 3 runs (120 to 140 atoms): 351 to 1,359 s each on 16 vCPUs (Intel Xeon).", "r²SCAN+rVV10 single point on a slab in our DFT code, with a search for lower electronic states, 2 runs (120 to 140 atoms): 295 to 622 s each on 16 vCPUs (AMD EPYC, Intel Xeon).", "optB88-vdW single point on a slab in our DFT code, with a search for lower electronic states, 2 runs (120 to 140 atoms): 85 to 127 s each on 16 vCPUs (AMD EPYC).", "RPBE single point on a slab in our DFT code, with a search for lower electronic states, 2 runs (120 to 140 atoms): 126 to 174 s each on 16 vCPUs (AMD EPYC, Intel Xeon).", "searches for saddles and their ends with a learned potential, and not DFT (140 atoms): 37 s on one shared H100.", "rev-vdW-DF2 force constants of an adsorbate by finite differences in our DFT code, 4 runs (140 atoms): 1,966 to 2,745 s each on 16 vCPUs (AMD EPYC, Intel Xeon)."]}